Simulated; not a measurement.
{"formula": "GdRh2Si2", "space_group": "I4/mmm", "property": "sound speeds, the Debye temperature, and rough estimates of the thermal conductivity", "method": {"name": "Christoffel's equation for sound, starting from the crystal as relaxed in r²SCAN+D4", "program": "dft", "run_in": "r²SCAN+D4", "by_quantity": ["Debye temperature, longitudinal speed of sound, transverse speed of sound: r²SCAN+D4, from the elastic constants"], "in_general": "The elastic constants, from strained cells in the ground state's own method, give the speeds and the Debye temperature. Cahill's model gives the conductivity of a glass, and Slack's formula a rough one for the crystal, with no scattering calculated and the anharmonicity guessed from Poisson's ratio. In our test on 51 measured crystals, with r²SCAN's elastic constants, Slack's was typically off by a factor of 2.6, either way. The ground state's own program gives the stresses. Our own scripts fit the elastic constants to them, and apply the published formulas."}, "structure": {"cell": {"a": 4.036, "c": 9.982}, "sites": [["Gd", "2a", 0, 0, 0], ["Rh", "4d", 0, 0.5, 0.25], ["Si", "4e", 0, 0, 0.3769]], "relaxed_in": "r²SCAN+D4", "starting_structure": "a calculated one from the Materials Project"}, "values": {"longitudinal_sound_speed_of_a_polycrystal_in_km/s": 5.97, "shear_sound_speed_of_a_polycrystal_in_km/s": 3.47, "Debye_mean_of_the_sound_speeds_in_km/s": 3.83, "highest_sound_speed_in_any_direction_in_km/s": 6.36, "lowest_sound_speed_in_any_direction_in_km/s": 3.06, "acoustic_impedance_of_a_polycrystal_in_MRayl": 51.1, "Debye_temperature_from_the_elastic_constants_in_K": 450, "least_lattice_thermal_conductivity_at_300_K_by_Cahill's_model_in_W/(m_K)": 0.98, "lattice_thermal_conductivity_at_300_K_by_Slack's_formula_in_W/(m_K)": null}, "notes_on_the_results": {"notes": ["Sound, from the elastic constants by the DFT code's r²SCAN+D4: in a polycrystal 5.97 km/s lengthwise and 3.47 in shear, from a bulk modulus of 168 GPa, a shear modulus of 103 GPa and a density of 8.56 g/cm³. Its acoustic impedance is 51.1 MRayl.", "The three waves' speeds in km/s are 5.80, 4.03 and 3.51 along a; 5.67, 3.51 and 3.51 along c. Over all directions they range from 3.06 to 6.36.", "Debye temperature: 450 K, from a mean speed of 3.83 km/s, which is over the single crystal's directions and weights the slowest waves most.", "Cahill's model gives 0.98 W/(m K) at 300 K for the conductivity that its lattice would have as a glass, which is roughly the least that it could have.", "In r²SCAN+D4 it is a metal, whose electrons carry and scatter heat, so Slack's estimate is left out.", "A scan of these strained cells with the program dftd4 found no sharp step in D4."]}, "run_times": {"this_calculation": ["r²SCAN+D4 relaxation in a fixed cell for the elastic constants, 5 runs (10 atoms, 2,023 k-points, spin-polarised): from 1.7 min (3 steps) to 8.9 min (4 steps) on 16 vCPUs, summing to 26 min.", "dftd4, D4 dispersion coefficients under strain (10 atoms): 1 s on 4 vCPUs (AMD EPYC).", "Together these used 6.9 vCPU-hours."]}}